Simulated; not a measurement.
{"material": "P6₃mc BeO(11-20) on Im-3m W(100)", "what": "A dielectric film's permittivity, and the inverse capacitance of its ideal interface, calculated in r²SCAN+rVV10", "check_against_measurements": "The interface capacitance from this method failed its check against measurements, so it is only an ideal, abrupt interface's and shouldn't be taken for a real device's. On six measured capacitors it did worse than guessing, being about 60 m²/F too low for two of amorphous Al₂O₃, for which sapphire stood in, and from 7 too low to 9 too high for the others. The permittivities were far better than guessing, but also missed the bars that were set beforehand: the static one through a few crystals with soft modes, and the electronic one narrowly.", "cell": {"method": "Both lattices are from r²SCAN+rVV10 in VASP, and the electrode is strained to fit the film. This is the pair's smallest fit, whose faces needn't be those that would grow. The learned potential PET-MAD, with D3's dispersion, relaxed 32 placings and chose the endings and how the two lie. r²SCAN+rVV10 in our DFT code then relaxed the stack to 0.01 eV/Å, within any symmetry that it nearly had, and with the electrode's last 3 Å held where that potential left it. The DFT runs have no spin. It wasn't searched for unstable modes, and nothing tests whether the two would react.", "film": {"bulk_lattice_lengths_A": [2.689, 2.689, 4.366], "atoms": 64, "thickness_between_outer_atoms_A": 20.1, "plane_at_the_interface_before_relaxing": "2 Be and 2 O"}, "electrode": {"bulk_lattice_lengths_A": [3.159, 3.159, 3.159], "atoms": 14, "thickness_between_outer_atoms_A": 9.2, "plane_at_the_interface_before_relaxing": "2 W", "strain_in_the_plane": "+4.2% and −2.3%"}, "shortest_distance_across": "2.12 Å, from the electrode's W to the film's O"}, "definitions": "The permittivity is along the film's normal. For a film of thickness t, 1/C per area is t/(ε ε₀) plus this one interface's inverse capacitance, and a capacitor's other interface adds its own. t counts from where the film would begin if all its atoms had the density of its middle, and each Å by which that plane is moved into the film adds 11.29/ε m²/F. A negative value only means that the film acts thinner than t. The added oxide thickness is the same quantity in Å of SiO₂. The electrode's imperfect screening is included. A small part of that, the Fermi level's rise within its bands, was worked out from its levels outside the program. Here t counts from 1.21 Å above the electrode's highest atom. Our DFT code's own output counts t from the input's dielectric_boundary, midway between the two sides, and lacks that small part, so it prints another value.", "with_relaxed_ions": {"method": "r²SCAN+rVV10, on 6×6 k-points with 0.15 eV of Gaussian smearing. A charged sheet over the film draws in 3×10¹² electrons per cm², and the values come from a straight line through the potential's change in the film. The ions relax in its field, at 0 K, with the film free along its normal and in shear but clamped in its plane. Constant forces cancel those that the first relaxation left.", "program": "Our DFT code (PAW, 500 eV)", "known_error": "The permittivity was a median of 4% from measurements at room temperature, on 39 crystals, but four of the five measured above 30 came out 18 to 110% too high. The inverse capacitance failed its check, and in trials on about 40 stacks a thicker film, a tighter relaxation or an electrode's finer k-mesh moved it by up to 0.8 m²/F, but for one that then fell into another structure.", "errors_from_the_lines_bend_and_any_leak_alone": {"permittivity": 0.009, "inverse_capacitance_m2_per_F": 0.03}, "static_permittivity": 6.69, "inverse_interface_capacitance_m2_per_F": -0.9, "added_oxide_thickness_A": -0.3}, "with_frozen_ions": {"method": "r²SCAN+rVV10, on 6×6 k-points with 0.15 eV of Gaussian smearing. A charged sheet over the film draws in 3×10¹² electrons per cm², and the values come from a straight line through the potential's change in the film. The ions are frozen.", "program": "Our DFT code (PAW, 500 eV)", "known_error": "The permittivity was 5% too high on average, against 36 measured crystals. This inverse capacitance wasn't compared with measurements. A k-mesh twice as fine moved it by up to 0.3 m²/F on ten electrodes. VASP repeated it within 0.5 on five of the six stacks that had a value in both codes.", "errors_from_the_lines_bend_and_any_leak_alone": {"permittivity": 0.002, "inverse_capacitance_m2_per_F": 0.03}, "electronic_permittivity": 2.95, "inverse_interface_capacitance_m2_per_F": -0.6, "added_oxide_thickness_A": -0.2}, "bulk_crystal": {"method": "The dielectric response of the film's bulk crystal in r²SCAN+rVV10, along the film's normal, at 0 K and in a fixed cell", "program": "our DFT code", "known_error": "Against measurements, the electronic value was 5% too high on average (41 crystals). The static one was a median of 5% off (43), but up to 60% too high where a mode is soft, and over three times too high in rutile.", "pressure_at_this_lattice_GPa": -0.4, "static_permittivity": 6.71, "electronic_permittivity": 2.95}, "structure": {"about": "As relaxed above. The first 64 atoms are the film's.", "cell_in_the_plane_A": [[4.366, 0.0], [0.0, 4.657]], "symbols": "Be Be O O Be Be O O Be Be O O Be Be O O Be Be O O Be Be O O Be Be O O Be Be O O Be Be O O Be Be O O Be Be O O Be Be O O Be Be O O Be Be O O Be Be O O Be Be O O W W W W W W W W W W W W W W", "positions_A": "4.22 0.61 37.02; 2.04 4.05 37.02; 2.72 0.75 37.20; 0.54 3.91 37.20; -0.03 3.09 35.94; 2.16 1.57 35.94; 2.69 3.11 35.90; 0.50 1.55 35.90; 4.33 0.77 34.52; 2.15 3.88 34.52; 2.68 0.78 34.54; 0.50 3.88 34.54; 4.34 3.10 33.20; 2.15 1.55 33.20; 2.69 3.10 33.19; 0.50 1.55 33.19; 4.34 0.78 31.85; 2.15 3.88 31.85; 2.69 0.78 31.85; 0.50 3.88 31.85; 4.34 3.10 30.51; 2.15 1.55 30.51; 2.69 3.10 30.51; 0.50 1.55 30.51; 4.34 0.78 29.16; 2.15 3.88 29.16; 2.69 0.78 29.16; 0.50 3.88 29.16; 4.34 3.10 27.82; 2.15 1.55 27.82; 2.69 3.10 27.82; 0.50 1.55 27.82; 4.34 0.78 26.48; 2.15 3.88 26.48; 2.69 0.78 26.48; 0.51 3.88 26.48; 4.34 3.10 25.14; 2.15 1.55 25.14; 2.69 3.10 25.14; 0.51 1.55 25.14; 4.34 0.78 23.79; 2.15 3.88 23.79; 2.69 0.78 23.79; 0.51 3.88 23.79; 4.34 3.10 22.45; 2.15 1.55 22.45; 2.69 3.10 22.45; 0.51 1.55 22.45; 4.34 0.78 21.11; 2.15 3.88 21.11; 2.69 0.77 21.10; 0.51 3.88 21.10; 4.34 3.11 19.76; 2.15 1.55 19.76; 2.69 3.10 19.77; 0.51 1.56 19.77; 4.34 0.78 18.42; 2.15 3.88 18.42; 2.70 0.75 18.41; 0.52 3.90 18.41; 4.34 3.13 17.08; 2.15 1.52 17.08; 2.72 3.04 17.15; 0.54 1.62 17.15; 2.45 3.49 6.00; 0.26 3.49 7.38; 2.45 3.49 9.00; 0.26 3.49 10.55; 2.44 3.50 12.12; 0.26 3.44 13.69; 0.27 0.85 15.20; 0.27 1.16 6.00; 2.45 1.16 7.38; 0.26 1.17 9.00; 2.45 1.16 10.55; 0.26 1.16 12.12; 2.44 1.21 13.69; 2.45 3.80 15.20"}, "run_times": ["structure search with the learned potential PET-MAD and D3 (78 atoms): 195 s on 16 vCPUs (Intel Xeon).", "r²SCAN+rVV10 relaxation of the stack in our DFT code (78 atoms): 116 s on 16 vCPUs (AMD EPYC).", "r²SCAN+rVV10 gating of the stack with frozen ions in our DFT code (78 atoms): 176 s on 16 vCPUs (AMD EPYC).", "r²SCAN+rVV10 gating of the stack with relaxed ions in our DFT code (78 atoms): 382 s on 16 vCPUs (AMD EPYC).", "r²SCAN+rVV10 dielectric response of the bulk crystal in our DFT code (4 atoms): 13 s on 16 vCPUs (AMD EPYC)."]}